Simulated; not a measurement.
{"material": "amorphous SiO₂/largely crystalline HfO₂ with an oxide layer of Po, at 10.9×10¹⁴ cations/cm²", "family": "thinner and thicker dipole layers between amorphous silica and largely crystalline hafnia", "design": {"dopant": "Po", "codopant": null, "share": 50, "cations": 12}, "added_cations_1e14_per_cm2": {"Po": 10.88}, "method": "Learned potentials made this structure. NEP89 quenched the two films, and PET-MAD relaxed them, and then, with every mass set to 25 u, melted the middle of the stack at 5000 K, held it at 3200 K for 4.5 ps, cooled it to 1400 K in 9 ps and then to 100 K, and relaxed it. r²SCAN at 500 eV (PAW, Γ point, dipole correction) then relaxed it for up to 12 steps, towards 0.12 eV/Å. Atoms tagged 0 stayed where the potentials put them, and those tagged 2 moved as one body. The undoped stacks' and crystalline oxides' values were calculated beforehand in the DFT code, with the same PAW files. A threshold shift is the vacuum step of a blank, which is the same stack with a layer of HfO₂, less this stack's. The blank's layer has as many cations as this one. What HSE06 adds to the blank is taken from a blank with eight. No cell was tested for whether bonds still join the silica to the hafnia.", "check_against_measurements": "At this dose the method failed its check. With La, Al and Y, mean shifts from the blank were 0.37 V off, where predicting no shift gives 0.29, though the three came out in the measured order. From the stack with no layer, which wasn't the check's zero, they were 0.20 V off. The measured values were interpolated or scaled from other doses, and the other elements and quantities are unchecked at this one. No measured shift was compared for Po.", "limits": "There is no silicon channel, gate metal or fixed charge, and the layer was put at the interface by hand. The potentials have no explicit long-range electrostatics. PET-MAD's energies favour large dipoles more than r²SCAN's do, so it probably exaggerates differences between layers. The slab's free faces can set its gap. The melt's height is fixed by an assumed volume for each oxide, which the added thickness mostly repeats.", "note": "This is one small glass. Its step scatters from glass to glass by 0.6 to 1.2 V, depending on the layer, so only the mean of many is a prediction. A state's shares are as the DFT code divides it among the atoms, and another division would give other shares.", "zero_of_the_shifts": "The blank only adds HfO₂ to HfO₂, which should shift nothing, yet its vacuum step lies 0.41 ± 0.05 V from that of the stack with no layer, for an unknown cause. So the zero of these shifts is unsure by about that much, and those from the blank were mostly more negative than the measured ones.", "threshold_shift_of_all_cells_V": {"mean": -0.994, "standard_error": 0.062, "cells": 125, "mean_from_the_stack_with_no_layer": -0.578}, "r2SCAN": {"vacuum_step_hafnia_less_silica_eV": -0.506, "slab_gap_eV": 1.554, "highest_filled_state_shares": {"O": 0.42, "Si": 0.0, "Hf": 0.03, "Po": 0.55}, "lowest_empty_state_shares": {"O": 0.48, "Si": 0.02, "Hf": 0.0, "Po": 0.5}, "threshold_shift_V": -1.745, "largest_force_left_eV_per_angstrom": 0.295, "dopants": {"Po": {"effective_coordination_number": 4.1, "oxygen_bond_angstrom": 2.136, "share_of_its_oxygens_on_Si": 0.29, "share_of_its_oxygens_on_Hf": 0.55}}, "Si_O_Si_bridges": 39, "oxygens_on_one_Si": 19, "O_O_bonds": 1}, "structure_from_the_learned_potentials": {"cell_angstrom": [10.5, 10.5, 31.0], "elements": "O O O O O Si Si Si Si O Si Si O O O O O O O O Si Si O O Si Si O O O O Si O O Si Si O O Si O O Si Si Si Si O Si O O O O O O Si Si O O O Si O O O O O Si O O O O O Si O O Hf O Hf Hf Hf Hf O O O O O O O O O O O Hf O O O O O O O O O O O O O O Hf Hf Hf O O O O O Hf Hf Hf O O O O O Hf Hf Hf Hf Hf Hf O Hf O Hf Hf O O O O O Hf Hf O O Hf O O O O O Po O O Po O O O O Po O Po O O O O O Po O O Po Po O Po Po O O O Po Po O O O Po O", "tags": "011010011110010011100101011000111100001111111011100001110000000000111001221111211121211221222121121212211212212121211212122122221122111121222112111111111111111111111111111111111111", "positions_angstrom": [[1.5, 6.109, 8.561], [0.202, 2.256, 11.33], [2.844, 5.67, 12.431], [9.453, 1.032, 5.234], [6.372, 7.437, 12.043], [4.208, 8.184, 6.239], [9.647, 2.476, 6.029], [7.31, 6.15, 11.851], [8.267, 8.094, 18.499], [4.238, 9.99, 11.108], [8.234, 4.606, 9.38], [3.072, 6.487, 8.427], [7.533, 4.379, 7.93], [1.825, 4.559, 19.672], [8.498, 3.562, 5.615], [2.8, 2.696, 7.553], [2.05, 1.401, 9.744], [4.567, 4.031, 13.983], [2.147, 3.889, 10.604], [9.347, 2.106, 7.592], [7.524, 4.675, 6.344], [1.804, 2.351, 11.048], [7.769, 8.031, 7.672], [8.343, 1.439, 12.116], [6.704, 9.218, 7.702], [0.003, 6.577, 8.831], [6.75, 4.866, 12.714], [3.265, 4.152, 5.468], [8.193, 6.123, 5.959], [9.105, 8.671, 5.432], [5.459, 3.932, 12.624], [8.848, 6.393, 12.379], [9.263, 0.69, 9.748], [6.765, 1.08, 12.091], [9.963, 10.041, 5.745], [0.976, 9.902, 5.226], [5.645, 8.907, 6.517], [2.952, 1.328, 8.417], [8.439, 3.197, 10.161], [6.401, 0.825, 10.523], [10.193, 10.114, 14.954], [3.257, 4.988, 11.008], [9.203, 1.948, 10.828], [7.359, 5.35, 18.12], [9.289, 0.88, 18.194], [2.338, 2.895, 5.996], [9.783, 8.864, 12.739], [3.546, 6.24, 9.99], [10.21, 7.687, 9.974], [3.351, 7.867, 7.592], [0.69, 3.065, 5.864], [9.98, 10.101, 7.367], [4.397, 5.188, 6.107], [5.205, 10.416, 9.882], [5.876, 9.156, 9.105], [8.63, 10.231, 15.287], [5.934, 4.643, 5.904], [2.359, 10.478, 5.841], [3.961, 5.355, 7.675], [3.424, 9.337, 5.419], [2.252, 0.192, 7.473], [2.692, 1.472, 5.246], [4.458, 0.77, 8.681], [8.807, 7.499, 6.566], [10.143, 7.243, 7.429], [4.354, 6.725, 5.492], [5.865, 0.951, 17.141], [9.699, 5.228, 9.128], [7.392, 5.634, 10.298], [9.003, 0.622, 8.149], [7.481, 0.161, 7.719], [9.859, 8.523, 18.455], [4.01, 5.022, 25.346], [5.16, 3.271, 25.77], [2.416, 8.486, 21.604], [7.811, 0.427, 16.94], [8.725, 8.717, 21.75], [2.129, 2.041, 15.805], [10.41, 3.281, 25.774], [1.44, 6.655, 22.178], [6.101, 0.019, 13.084], [9.459, 0.076, 20.918], [2.718, 3.279, 25.721], [0.518, 8.486, 20.618], [5.48, 5.022, 23.956], [3.976, 2.41, 20.446], [6.707, 6.473, 21.991], [5.479, 8.524, 23.954], [10.406, 10.28, 25.769], [0.822, 6.856, 19.317], [7.964, 10.278, 25.72], [8.006, 8.528, 23.762], [5.481, 1.526, 23.951], [3.781, 1.337, 14.955], [2.715, 10.276, 25.717], [4.588, 5.033, 20.631], [3.05, 1.172, 17.779], [2.759, 1.531, 23.762], [6.794, 3.286, 22.088], [2.757, 8.53, 23.757], [1.397, 1.856, 19.989], [5.157, 10.274, 25.767], [5.154, 6.772, 25.769], [9.258, 6.861, 22.131], [5.831, 3.273, 20.256], [1.345, 10.281, 24.244], [8.044, 1.491, 21.61], [8.008, 5.027, 23.765], [10.406, 6.777, 25.77], [3.964, 7.049, 22.111], [7.963, 6.781, 25.72], [1.199, 2.981, 17.491], [6.598, 3.275, 24.244], [2.571, 1.479, 21.588], [1.348, 3.281, 24.246], [2.305, 9.097, 18.012], [3.374, 10.01, 20.534], [8.009, 1.53, 23.763], [7.808, 8.152, 20.063], [7.967, 3.278, 25.721], [2.72, 5.248, 21.62], [4.007, 8.524, 25.343], [9.258, 8.527, 25.348], [8.386, 5.209, 21.636], [6.594, 6.774, 24.245], [9.261, 5.027, 25.349], [2.713, 6.779, 25.713], [4.013, 1.524, 25.345], [2.678, 7.051, 19.996], [2.972, 3.077, 18.596], [6.596, 10.276, 24.244], [0.229, 8.53, 23.958], [1.915, 3.357, 22.144], [9.312, 3.242, 21.381], [1.548, 10.319, 22.202], [7.84, 2.314, 15.95], [9.261, 1.53, 25.349], [4.118, 0.618, 13.136], [0.231, 1.533, 23.958], [2.758, 5.024, 23.76], [1.343, 6.778, 24.241], [4.453, 6.937, 14.262], [6.976, 1.694, 19.997], [0.229, 5.028, 23.956], [2.021, 8.011, 11.528], [8.42, 6.604, 17.874], [10.383, 3.506, 19.52], [0.566, 0.862, 15.441], [8.706, 5.074, 14.949], [9.468, 6.928, 14.286], [7.344, 9.084, 17.639], [2.719, 1.77, 12.222], [3.439, 3.56, 16.566], [3.453, 9.348, 13.612], [5.522, 7.07, 16.237], [8.715, 4.161, 17.832], [4.206, 10.087, 18.349], [1.586, 3.4, 14.462], [0.211, 8.71, 15.546], [6.027, 6.508, 18.375], [5.088, 3.283, 18.336], [4.666, 4.238, 11.248], [5.326, 6.976, 20.548], [5.829, 2.356, 12.579], [3.73, 6.325, 16.733], [2.24, 7.95, 16.258], [0.243, 10.308, 19.265], [1.129, 6.663, 17.391], [9.449, 3.545, 16.003], [4.217, 7.876, 12.376], [10.439, 10.102, 13.28], [7.223, 10.194, 22.149], [9.951, 5.498, 20.091], [2.779, 5.094, 14.463], [0.59, 9.174, 11.044], [0.841, 6.322, 14.281], [7.253, 4.797, 19.734], [4.493, 8.882, 16.593], [5.503, 2.94, 16.31], [6.557, 4.845, 16.723]]}, "structure_after_r2SCAN": {"cell_angstrom": [10.5, 10.5, 31.0], "elements": "O O O O O Si Si Si Si O Si Si O O O O O O O O Si Si O O Si Si O O O O Si O O Si Si O O Si O O Si Si Si Si O Si O O O O O O Si Si O O O Si O O O O O Si O O O O O Si O O Hf O Hf Hf Hf Hf O O O O O O O O O O O Hf O O O O O O O O O O O O O O Hf Hf Hf O O O O O Hf Hf Hf O O O O O Hf Hf Hf Hf Hf Hf O Hf O Hf Hf O O O O O Hf Hf O O Hf O O O O O Po O O Po O O O O Po O Po O O O O O Po O O Po Po O Po Po O O O Po Po O O O Po O", "tags": "011010011110010011100101011000111100001111111011100001110000000000111001221111211121211221222121121212211212212121211212122122221122111121222112111111111111111111111111111111111111", "positions_angstrom": [[1.5, 6.109, 8.561], [0.208, 2.34, 11.278], [2.888, 5.751, 12.403], [9.453, 1.032, 5.234], [6.355, 7.383, 12.092], [4.208, 8.184, 6.239], [9.647, 2.476, 6.029], [7.357, 6.156, 11.867], [8.276, 8.37, 18.374], [4.22, 10.07, 11.075], [8.225, 4.635, 9.382], [3.072, 6.487, 8.427], [7.533, 4.379, 7.93], [1.716, 4.778, 19.623], [8.498, 3.562, 5.615], [2.8, 2.696, 7.553], [2.047, 1.426, 9.738], [4.59, 4.154, 13.95], [2.218, 3.933, 10.572], [9.347, 2.106, 7.592], [7.524, 4.675, 6.344], [1.815, 2.419, 11.022], [7.769, 8.031, 7.672], [8.342, 1.504, 12.093], [6.704, 9.218, 7.702], [0.012, 6.604, 8.842], [6.865, 4.825, 12.718], [3.265, 4.152, 5.468], [8.193, 6.123, 5.959], [9.105, 8.671, 5.432], [5.495, 3.994, 12.626], [8.901, 6.448, 12.341], [9.29, 0.698, 9.747], [6.771, 1.127, 12.073], [9.963, 10.041, 5.745], [0.976, 9.902, 5.226], [5.645, 8.907, 6.517], [2.952, 1.328, 8.417], [8.44, 3.212, 10.122], [6.425, 0.853, 10.5], [10.197, 10.334, 14.806], [3.302, 5.051, 11.011], [9.212, 1.982, 10.807], [7.324, 5.588, 18.057], [9.298, 1.16, 18.083], [2.338, 2.895, 5.996], [9.859, 9.15, 12.531], [3.565, 6.302, 9.975], [10.283, 7.76, 9.954], [3.351, 7.867, 7.592], [0.69, 3.065, 5.864], [9.98, 10.101, 7.367], [4.397, 5.188, 6.107], [5.221, 10.444, 9.879], [5.885, 9.17, 9.11], [8.626, 10.428, 15.102], [5.934, 4.643, 5.904], [2.359, 10.478, 5.841], [3.961, 5.355, 7.675], [3.424, 9.337, 5.419], [2.252, 0.192, 7.473], [2.692, 1.472, 5.246], [4.458, 0.77, 8.681], [8.807, 7.499, 6.566], [10.143, 7.243, 7.429], [4.354, 6.725, 5.492], [5.988, 1.291, 17.015], [9.687, 5.273, 9.15], [7.382, 5.651, 10.299], [9.003, 0.622, 8.149], [7.481, 0.161, 7.719], [9.864, 8.782, 18.338], [3.958, 5.319, 25.293], [5.108, 3.568, 25.718], [2.326, 8.745, 21.578], [7.858, 0.702, 16.783], [8.625, 8.993, 21.668], [2.136, 2.174, 15.761], [10.358, 3.577, 25.722], [1.389, 6.941, 22.147], [6.112, 0.052, 13.052], [9.372, 0.371, 20.833], [2.666, 3.575, 25.668], [0.443, 8.781, 20.556], [5.429, 5.319, 23.904], [3.859, 2.609, 20.348], [6.716, 6.88, 21.977], [5.428, 8.82, 23.901], [10.355, 10.576, 25.717], [0.711, 7.164, 19.24], [7.913, 10.575, 25.667], [7.955, 8.824, 23.71], [5.429, 1.822, 23.899], [3.737, 1.448, 14.881], [2.664, 10.572, 25.664], [4.455, 5.208, 20.637], [2.645, 1.555, 17.644], [2.708, 1.827, 23.709], [6.66, 3.537, 22.036], [2.706, 8.826, 23.705], [1.214, 2.072, 19.962], [5.106, 10.571, 25.714], [5.103, 7.069, 25.716], [9.25, 7.169, 22.073], [5.697, 3.522, 20.205], [1.294, 10.577, 24.191], [7.965, 1.807, 21.548], [7.957, 5.323, 23.712], [10.354, 7.073, 25.718], [3.943, 7.421, 21.975], [7.912, 7.078, 25.667], [0.899, 3.485, 17.392], [6.547, 3.571, 24.192], [2.45, 1.76, 21.532], [1.297, 3.578, 24.193], [2.306, 9.234, 18.126], [3.244, 10.344, 20.586], [7.958, 1.826, 23.711], [7.788, 8.434, 19.932], [7.916, 3.575, 25.669], [2.626, 5.507, 21.527], [3.956, 8.82, 25.29], [9.206, 8.824, 25.295], [8.331, 5.548, 21.591], [6.543, 7.071, 24.193], [9.21, 5.323, 25.296], [2.662, 7.076, 25.66], [3.962, 1.821, 25.293], [2.548, 7.24, 19.962], [2.863, 3.29, 18.477], [6.545, 10.572, 24.192], [0.178, 8.826, 23.905], [1.812, 3.642, 22.081], [9.199, 3.556, 21.335], [1.432, 10.601, 22.161], [7.933, 2.601, 15.816], [9.21, 1.826, 25.296], [4.119, 0.691, 13.11], [0.18, 1.83, 23.905], [2.707, 5.321, 23.707], [1.292, 7.075, 24.189], [4.413, 7.077, 14.225], [6.896, 1.975, 19.933], [0.178, 5.325, 23.903], [2.038, 8.063, 11.582], [8.353, 6.857, 17.783], [10.279, 3.797, 19.422], [0.511, 1.102, 15.327], [8.757, 5.515, 15.093], [9.551, 7.138, 14.182], [7.374, 9.338, 17.467], [2.702, 1.831, 12.206], [3.356, 3.783, 16.422], [3.463, 9.429, 13.577], [5.492, 7.316, 16.206], [8.725, 4.407, 17.8], [4.295, 9.954, 18.715], [1.518, 3.608, 14.409], [0.256, 8.94, 15.383], [5.949, 6.747, 18.222], [4.968, 3.531, 18.267], [4.736, 4.336, 11.232], [5.275, 7.205, 20.434], [5.805, 2.393, 12.542], [3.661, 6.534, 16.636], [2.265, 8.198, 16.326], [0.212, 10.625, 19.228], [1.093, 6.89, 17.31], [9.534, 3.84, 15.974], [4.208, 7.93, 12.391], [10.509, 10.348, 13.128], [7.143, 10.489, 22.085], [9.851, 5.808, 19.983], [2.757, 5.207, 14.496], [0.731, 9.255, 10.91], [0.914, 6.495, 14.265], [7.148, 5.072, 19.666], [4.513, 9.036, 16.65], [5.518, 3.154, 16.285], [6.567, 4.993, 16.693]]}, "run_times": ["melt and quench of 2 cells with the learned potential PET-MAD, 64 runs (180 atoms): 2,282 to 5,614 s each on 4 vCPUs (AMD EPYC, Intel Xeon).", "r²SCAN relaxation, 125 runs (180 atoms): 620 to 2,383 s each on 16 vCPUs (AMD EPYC, Intel Xeon).", "HSE06 single point, 4 runs (180 atoms): 995 to 1,113 s each on 16 vCPUs (AMD EPYC)."]}